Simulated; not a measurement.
{"formula": "La3Au4Zn4", "space_group": "Immm", "property": "Mössbauer parameters", "of": {"nucleus": "197Au"}, "method": {"name": "r²SCAN", "program": "dft", "known_error": "Those of linear gold(I) were 11 to 38% too small, and those of square-planar gold(III) up to 1.9 mm/s off, most of all where the measured one is near zero."}, "notes": ["Spin–orbit coupling is left out, which can move the gradients at and beside Au. In our tests it moved some heavy elements' by next to nothing, and Bi's in Bi₂Se₃ by over half.", "The line was fitted to shifts from −1.47 to +2.45 mm/s, so one outside that range may be further off."], "structure": {"cell": {"a": 3.983, "b": 4.479, "c": 27.557}, "sites": [["La", "2a", 0, 0, 0], ["La", "4j", 0.5, 0, 0.3519], ["Au", "4i", 0, 0, 0.4485], ["Au", "4j", 0.5, 0, 0.1926], ["Zn", "4i", 0, 0, 0.2537], ["Zn", "4j", 0.5, 0, 0.0978]], "relaxed_in": "r²SCAN", "starting_structure": "a calculated one from the Alexandria database"}, "values": {"sites": {"Au1": {"isomer_shift_mm_per_s": null, "quadrupole_splitting_mm_per_s": 4.0, "Vzz_1e21_V_per_m2": 37.7, "asymmetry": 0.08, "Vzz_axis": "along a"}, "Au2": {"isomer_shift_mm_per_s": null, "quadrupole_splitting_mm_per_s": 1.63, "Vzz_1e21_V_per_m2": 15.3, "asymmetry": 0.17, "Vzz_axis": "along a"}}}, "ground_state": {"method": "r²SCAN", "program": "dft", "energy_above_hull_meV_per_atom": 5, "magnetic_order": "none"}, "notes_on_the_results": {"notes": ["The parameters are for atoms at rest. Velocities are for the γ ray of 77.3 keV. The splitting has the sign of eQVzz, for the ground level's tabulated quadrupole moment Q of +547 mb (Stone, IAEA, INDC(NDS)-0833, 2021). A site's number counts its element's sites in the structure's order.", "At Au1 the isomer shift comes out as +5.54 mm/s.", "At Au2 the isomer shift comes out as +5.56 mm/s.", "By Löwdin's projections in the DFT code, Au1's d orbitals hold 9.65 electrons, and dxy + dx²−y² − (dxz + dyz)/2 − dz² is −0.02, with z along the axis of Vzz; Au2's d orbitals hold 9.67 electrons, and dxy + dx²−y² − (dxz + dyz)/2 − dz² is 0.00, with z along the axis of Vzz. These counts move charge from anions to cations, so they compare only between sites with like neighbours, and to about 0.03 electron. A positive imbalance makes Vzz more positive, but uneven p orbitals, which aren't counted, often outweigh it.", "The isomer shift is against a source in Pt, from the density at the nucleus by a straight line that is fitted to the measured shifts of 12 sites. It misses those by nearly a fifth of their range, so the shift isn't given as a value."]}, "run_times": {"this_property": ["r²SCAN single point with electric field gradients (11 atoms, 880 k-points): 2.6 min on 4 vCPUs (Intel Xeon).", "r²SCAN single point with electric field gradients on a coarser k-mesh as a check (11 atoms, 400 k-points): 51 s on 4 vCPUs (Intel Xeon).", "r²SCAN single point (11 atoms, 400 k-points): 33 s on 16 vCPUs (Intel Xeon).", "Together these used 23 vCPU-minutes."]}}